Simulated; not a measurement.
{"formula": "Y3Cu2Ga4", "space_group": "C2/m", "property": "relaxed structure and formation energy", "method": {"name": "r²SCAN", "program": "dft", "known_error": "On alloys and other crystals with few anions or none in our tests, it missed measured formation enthalpies by 0.05 eV per atom and volumes by 1.5% on average. Its competing phases and elements may have used any of our builds. Put on one zero, their energies agreed within 0.13 meV per atom in nine of ten, but about one magnetic run in fifty ended in another state."}, "notes": ["A learned potential took the relaxation's first steps, and DFT finished it. No distortion of lower symmetry was looked for, except any that an order of spins or orbitals brings, so the crystal may be unstable against one.", "The hull is built from a list of measured and predicted phases of these elements, in the same method. Most of those were relaxed by a learned potential and then loosely by DFT, which in a few left the potential's cell as it was.", "In our tests the cohesive energies of 22 transition metals missed by 0.4 eV per atom on average, and a compound carries its elements' errors in proportion.", "The states at the Fermi level are averaged over about 0.1 eV.", "A label such as Y1 counts that element's sites, in the structure's order.", "The formation energy is relative to hcp Y (ferromagnetic in r²SCAN, unlike the real metal; the moments lower that metal by about 40 meV per Y atom), fcc Cu and α-Ga."], "structure": {"cell": {"a": 10.444, "b": 4.317, "c": 8.306, "beta": 110.29}, "sites": [["Y", "2a", 0, 0, 0], ["Y", "4i", 0.3298, 0, 0.3443], ["Cu", "4i", 0.3983, 0, 0.7277], ["Ga", "4i", 0.0407, 0, 0.3701], ["Ga", "4i", 0.2711, 0, 0.927]], "relaxed_in": "r²SCAN", "before_relaxation": {"source": "a calculated one from the Alexandria database", "space_group": "C2/m", "cell": {"a": 10.459, "b": 4.388, "c": 8.355, "beta": 111.34}, "sites": [["Y", "2a", 0, 0, 0], ["Y", "4i", 0.3286, 0, 0.3449], ["Cu", "4i", 0.4009, 0, 0.7293], ["Ga", "4i", 0.0375, 0, 0.3677], ["Ga", "4i", 0.2696, 0, 0.9258]]}}, "values": {"formation_energy_eV_per_atom": -0.644, "energy_above_hull_meV_per_atom": 1, "cohesive_energy_eV_per_atom": 4.14, "band_gap_eV": 0.0, "states_at_fermi_level_per_eV_per_atom": 0.41, "unenhanced_sommerfeld_coefficient_mJ_per_K2_per_mol_of_atoms": 0.97, "density_g_per_cm3": 6.36, "volume_Å3_per_atom": 19.51, "magnetic_order": "none", "dimensions_of_bonding": 3, "is_polar": false, "nearest_neighbours_Å": {"Cu–Ga": 2.46, "Y–Ga": 2.95, "Y–Cu": 3.01}, "neighbours": {"Y1": "8 Ga (2 at 2.95, 2 at 3.09 and 4 at 3.12 Å), 4 Cu at 3.04 Å and 2 Y at 3.63 Å", "Y2": "4 Cu (1 at 3.01, 1 at 3.10 and 2 at 3.11 Å), 8 Ga at 3.03 to 3.30 Å and 2 Y at 3.60 and 3.63 Å", "Cu": "3 Ga (1 at 2.46 and 2 at 2.47 Å) and 6 Y at 3.01 to 3.11 Å", "Ga1": "2 Cu at 2.47 Å, 1 Ga at 2.58 Å and 6 Y at 2.95 to 3.15 Å", "Ga2": "1 Cu at 2.46 Å, 2 Ga at 2.59 Å and 6 Y at 3.03 to 3.30 Å"}, "lowest_mixture_of_other_formulas": [{"formula": "YCuGa", "space_group": "Pnma", "share_of_atoms": 0.667, "formation_energy_eV_per_atom": -0.58, "structure_is_from": "Alexandria"}, {"formula": "YGa2", "space_group": "P6/mmm", "share_of_atoms": 0.333, "formation_energy_eV_per_atom": -0.773, "structure_is_from": "the Materials Project"}], "energy_above_that_mixture_meV_per_atom": 1}, "notes_on_the_results": {"notes": ["Another structure of this formula, one built by analogy with a form of Dy₃Cu₂Ga₄, in space group Cm, lies 14 meV per atom above the crystal.", "The relaxed crystal is itself among the listed phases, one from Alexandria.", "No lower state came from starting with parallel or opposed spins."]}, "run_times": {"relaxation_and_ground_state": ["The learned potential PET-MAD, first guess at the structure, which DFT may not use (9 atoms): 14 s on 4 vCPUs (Intel Xeon).", "r²SCAN single point, 4 runs (9 atoms): from 12 s (192 k-points, light settings) to 21 s (64 k-points, spin-polarised) on 4 vCPUs (AMD EPYC), summing to 62 s.", "r²SCAN single point, 9 runs: from 9 s (9 atoms, 192 k-points, spin-polarised, light settings) to 23 s (18 atoms, 96 k-points, spin-polarised, light settings) on 16 vCPUs (AMD EPYC), summing to 2.1 min.", "r²SCAN relaxation (9 atoms, 240 k-points, 5 steps): 14 s on 16 vCPUs (AMD EPYC).", "r²SCAN single point with band energies (9 atoms, 288 k-points, bands at 369 k-points): 13 s on 16 vCPUs (AMD EPYC).", "Together these used 47 vCPU-minutes."]}}